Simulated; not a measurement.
{"formula": "Zn4TeSe3", "space_group": "R3m", "property": "surface energy and band edges", "of": {"face": "(1 1 -2 0)", "termination": "Zn4TeSe3, with Zn4TeSe3 at 2.04 Å beneath it as cut"}, "method": {"name": "r²SCAN+rVV10 on a slab, with HSE06 for the band edges that are marked so", "program": "dft", "known_error": "In our tests on ten faces, ionisation energies were on average 0.4 eV off in HSE06 and 0.8 in r²SCAN, and up to 1.1 and 1.7 too low (MgO), and seven faces' affinities 0.3 and 0.4 eV off on average, and up to 0.9 and 1.2; the surface energy is untested."}, "notes": ["The cut breaks 6.4 Zn–Se (2.47 Å) and 2.1 Zn–Te (2.56 Å) bonds per nm², for the two new faces together.", "The slab is bare and stoichiometric. A learned potential (PET-OMat) chose its cut and starting positions, from which r²SCAN+rVV10 relaxed it, with its middle held. A reconstruction may have been missed.", "The remaining notes are on the crystal's structure and ground state.", "Without spin–orbit coupling, a narrow gap in r²SCAN+rVV10 of a compound of Sb, Te, Hg or Tl can be too wide as well as too narrow.", "With spin–orbit coupling a gap in r²SCAN+rVV10 is usually too narrow, so it needn't be nearer the real one than the gap without."], "structure": {"cell": {"a": 4.07, "c": 39.843}, "sites": [["Zn", "3a", 0, 0, 0], ["Zn", "3a", 0, 0, 0.2418], ["Zn", "3a", 0, 0, 0.4943], ["Zn", "3a", 0, 0, 0.7469], ["Te", "3a", 0, 0, 0.3077], ["Se", "3a", 0, 0, 0.061], ["Se", "3a", 0, 0, 0.5557], ["Se", "3a", 0, 0, 0.8083]], "relaxed_in": "r²SCAN+rVV10", "starting_structure": "a calculated one from the Alexandria database", "slab": {"atoms": 72, "thickness_A": 18.3, "surface_cell": {"a": 7.05, "b": 13.49, "gamma": 80.0}}}, "values": {"surface_energy_J_per_m2": 0.46, "ionisation_energy_eV": 5.19, "electron_affinity_eV": 4.19, "ionisation_energy_hse06_eV": 5.46, "electron_affinity_hse06_eV": 3.94, "gap_at_face_eV": 1.01, "tensile_surface_stress_averaged_over_directions_N_per_m": 0.4, "outer_atoms_move_out_from_slab_middle_A": {"Zn": {"least": -0.63, "greatest": -0.27}, "Te": 0.54, "Se": 0.04}}, "ground_state": {"method": "r²SCAN+rVV10", "program": "dft", "energy_above_hull_meV_per_atom": 23, "magnetic_order": "none"}, "notes_on_the_results": {"notes": ["The values leave out spin–orbit coupling, which takes the crystal's gap from 1.01 to 0.74 eV, and can move both band edges."]}, "run_times": {"this_property": ["The learned potential PET-OMat, first guess at the structure, which DFT may not use (8 atoms): 8 s on 4 vCPUs (AMD EPYC).", "The learned potential PET-OMat, screening and relaxations of candidate slabs, 4 runs (at most 128 atoms): from 53 s (1 face) to 3.3 min (13 faces) on 16 vCPUs (AMD EPYC), summing to 6.6 min.", "r²SCAN+rVV10 relaxation in a fixed cell, 2 runs (48 atoms, cell with vacuum, 4 steps): 4 s (6 k-points) and 5 s (4 k-points) on one H100 GPU.", "r²SCAN+rVV10 relaxation in a fixed cell, 2 runs (72 atoms, cell with vacuum): 59 s (4 k-points, 4 steps) and 96 s (6 k-points, 5 steps) on 16 vCPUs (AMD EPYC).", "r²SCAN+rVV10 single point, 6 runs: from 10 s (8 atoms, 72 k-points) to 87 s (48 atoms, 6 k-points, cell with vacuum) on 4 vCPUs, summing to 3.1 min.", "r²SCAN+rVV10 single point, 15 runs: from 18 s (48 atoms, 3 k-points, cell with vacuum) to 6.2 min (72 atoms, 40 k-points, cell with vacuum) on 16 vCPUs, summing to 29 min.", "r²SCAN+rVV10 single point with band energies, 2 runs (72 atoms, cell with vacuum): 2.2 min (5 k-points, bands at 15 k-points) and 2.7 min (6 k-points, bands at 17 k-points) on 16 vCPUs (AMD EPYC).", "r²SCAN+rVV10 single point with band energies, 2 runs (8 atoms, bands at 1 k-point): 9 s (49 k-points) and 10 s (100 k-points) on 4 vCPUs (AMD EPYC).", "HSE06 single point (8 atoms, 100 k-points): 15 s on 16 vCPUs (AMD EPYC).", "HSE06 single point, 2 runs (48 atoms, cell with vacuum): 8.2 min (2 k-points) and 20 min (3 k-points) on 16 vCPUs (AMD EPYC).", "Together these used 19 vCPU-hours and 9 s of an H100.", "These runs were for 6 cuts of its faces together."]}}